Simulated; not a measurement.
{"formula": "C10H10Br8N2Sn", "space_group": "P-1", "property": "Mössbauer parameters", "of": {"nucleus": "119Sn"}, "method": {"name": "r²SCAN+rVV10", "program": "dft", "known_error": "In our tests its isomer shifts missed 27 measured ones by 0.12 mm/s on average, and its splittings were typically a quarter off, and too large for tin(II)."}, "notes": ["The parameters are for atoms at rest. Velocities are for the γ ray of 23.87 keV. The splitting has the sign of eQVzz, for the excited level's tabulated quadrupole moment Q of −132 mb (Stone, IAEA, INDC(NDS)-0833, 2021).", "The isomer shift is against CaSnO₃ or SnO₂, from the density at the nucleus by a straight line that is fitted to the measured shifts of 27 sites. How well it ranks similar crystals hasn't been tested.", "Spin–orbit coupling is left out, which can move the gradients at and beside Sn. In our tests it moved some heavy elements' by next to nothing, and Bi's in Bi₂Se₃ by over half.", "The remaining notes are on the crystal's structure and ground state.", "In a crystal of molecules, the gap in r²SCAN+rVV10 was typically 35 to 45% narrower than by G₀W₀ in our tests."], "structure": {"cell": {"a": 7.287, "b": 8.195, "c": 9.372, "alpha": 72.3, "beta": 67.65, "gamma": 82.19}, "sites": [["N", "2i", 0.4519, 0.6533, 0.2762], ["H", "2i", 0.126, 0.3813, 0.5791], ["H", "2i", 0.2743, 0.2004, 0.3894], ["H", "2i", 0.3438, 0.3817, 0.9363], ["H", "2i", 0.4559, 0.682, 0.8729], ["H", "2i", 0.5044, 0.7741, 0.2479], ["Sn", "1a", 0, 0, 0], ["C", "2i", 0.2388, 0.4299, 0.4623], ["C", "2i", 0.3058, 0.5942, 0.418], ["C", "2i", 0.3235, 0.3302, 0.3561], ["C", "2i", 0.463, 0.4418, 0.8277], ["C", "2i", 0.4727, 0.3951, 0.2095], ["Br", "2i", 0.0598, 0.669, 0.0976], ["Br", "2i", 0.2051, 0.7396, 0.551], ["Br", "2i", 0.2228, 0.0559, 0.142], ["Br", "2i", 0.3121, 0.021, 0.7322]], "relaxed_in": "r²SCAN+rVV10", "starting_structure": "a measured one from the Crystallography Open Database"}, "values": {"sites": {"Sn": {"isomer_shift_mm_per_s": 1.03, "quadrupole_splitting_mm_per_s": -0.25, "Vzz_1e21_V_per_m2": 3.0, "asymmetry": 0.16, "Vzz_axis": "towards a neighbouring Br"}}}, "ground_state": {"method": "r²SCAN+rVV10", "program": "dft", "energy_above_hull_meV_per_atom": 182, "magnetic_order": "none"}, "notes_on_the_results": {"notes": ["By Löwdin's projections, Sn's valence shell holds 1.17 s and 1.89 p electrons, of which the p orbital along the axis of Vzz holds 0.62 electrons, and the two across it 0.63 each on average. These counts move charge from anions to cations, so they compare only between sites with like neighbours, and to about 0.03 electron. In our tests an imbalance of under 0.2 electron followed the gradient poorly. In a few test crystals an s electron was worth about +3.6 mm/s of shift, and a p electron −0.4."]}, "run_times": {"this_property": ["r²SCAN+rVV10 single point with electric field gradients (31 atoms, 80 k-points): 23 s on 16 vCPUs (AMD EPYC).", "r²SCAN+rVV10 single point (31 atoms, 80 k-points): 27 s on 16 vCPUs (AMD EPYC).", "Together these used 13 vCPU-minutes."]}}